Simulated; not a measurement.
{"formula": "C7H7CaNO6", "space_group": "C2/c", "property": "effective masses", "method": {"name": "r²SCAN+rVV10 without spin–orbit coupling or phonons, as the bare bands' conductivity masses, averaged over each edge's carriers at 300 K", "program": "The DFT code and BoltzTraP2 26.3.1"}, "notes": ["The layers lie in the ab plane.", "A carrier's mass is the harmonic mean over directions.", "The distance to the next band is the least at one k-point, among the states within 0.1 eV of the edge.", "Values are capped at 50 mₑ. A heavier mass is only rough, and the interpolation's noise can make it far too light.", "Coordinates of k are in the reciprocal axes of the conventional cell.", "The remaining notes are on the crystal's structure and ground state.", "The gap in r²SCAN+rVV10 is typically 20 to 30% too narrow, by our tests."], "caution": "Some of these results are doubtful; see the notes after them.", "structure": {"cell": {"a": 10.224, "b": 12.604, "c": 7.235, "beta": 107.01}, "sites": [["Ca", "4e", 0, 0.1556, 0.25], ["C", "4e", 0, 0.5749, 0.25], ["C", "8f", 0.1075, 0.4084, 0.2322], ["C", "8f", 0.1146, 0.4813, 0.7382], ["C", "8f", 0.2446, 0.4286, 0.7324], ["O", "8f", 0.0657, 0.1745, 0.5824], ["O", "8f", 0.1553, 0.0128, 0.2698], ["O", "8f", 0.248, 0.1713, 0.2683], ["N", "4e", 0, 0.3537, 0.25], ["H", "4e", 0, 0.661, 0.25], ["H", "8f", 0.0951, 0.1115, 0.6629], ["H", "8f", 0.1281, 0.2321, 0.6432], ["H", "8f", 0.1913, 0.3622, 0.2118]], "relaxed_in": "r²SCAN+rVV10", "starting_structure": "a measured one from the Crystallography Open Database"}, "values": {"electron_mass_mₑ": 5.1, "electron_masses_by_direction_mₑ": {"at 5° from c": 3.5, "at 5° from the normal to the bc plane": 6.3, "along b": 6.9}, "electron_mass_within_layers_mₑ": 6.5, "electron_density_of_states_mass_mₑ": 6.3, "effective_density_of_conduction_states_at_300_K_per_cm3": 3.9e+20, "conduction_bottom_at": "near k = (0.67, 0, −0.52)", "distance_to_the_next_conduction_band_eV": 0.0, "hole_mass_mₑ": 6.8, "hole_masses_by_direction_mₑ": {"along a": 3.7, "along b": 6.3, "normal to the ab plane": "over 50"}, "hole_mass_within_layers_mₑ": 4.6, "hole_density_of_states_mass_mₑ": 11, "effective_density_of_valence_states_at_300_K_per_cm3": 8.6e+20, "valence_top_at": "zone-boundary point k = (0.5, 0.5, 0)", "distance_to_the_next_valence_band_eV": 0.0}, "ground_state": {"method": "r²SCAN+rVV10", "program": "dft", "energy_above_hull_meV_per_atom": 149, "magnetic_order": "none"}, "notes_on_the_results": {"notes": ["Holes, whose edge lies at the zone-boundary point k = (0.5, 0.5, 0): 3.69 mₑ along a, 6.27 along b and 100 normal to the ab plane, with a harmonic mean of 6.81. Within the layers the mass runs from 3.69 mₑ along a to 6.27 along b, with a harmonic mean of 4.64. Their density-of-states mass, with all bands and valleys, is 10.5 mₑ. At the edge's own wavevector, the next band lies 0.07 eV lower. Among the states within 0.1 eV of the edge, that vertical distance falls to zero.", "HSE06 puts the valence top near k = (0.17, 0.5, −0.33), so the holes' masses may differ from these.", "The remaining notes are on the crystal's structure and ground state.", "Its volume ends 5% smaller than in the measured structure from which it began. The calculation leaves out thermal and zero-point expansion.", "The crystal's relaxation began in space group Cc with 44 atoms in the primitive cell, and ended within 0.03 Å of the higher symmetry of space group C2/c."], "on_the_method": {"known_error": "We have no test on bands as narrow as its electrons' and holes', whose masses depend strongly on the functional, and whose real carriers often hop as small polarons."}}, "run_times": {"this_property": ["r²SCAN+rVV10 single point with band energies, 6 runs (44 atoms, 24 k-points): from 12 s (bands at 1 k-point) to 81 s (bands at 320 k-points) on 16 vCPUs (AMD EPYC), summing to 4.4 min.", "BoltzTraP2, band interpolation and Boltzmann transport (44 atoms, 15 bands, 302 irreducible k-points): 6 s on 4 vCPUs (AMD EPYC).", "Together these used 71 vCPU-minutes."]}}